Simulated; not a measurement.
{"material": "amorphous Al₃₂B₃₁Si₂₅Zr₁₂ oxide", "nominal_atomic_percent": {"Al": 11.92, "B": 11.55, "O": 62.76, "Si": 9.31, "Zr": 4.47}, "how_its_cells_were_made": "The learned potential PET-MAD-S 1.6 cooled 6 melts of about 102 atoms (starting temperature 4000 to 4400 K) at 110 to 120 K/ps, with its pressure corrected to DFT's, to 45% of their starting temperature, and then to 300 K in a few ps. VASP, in r²SCAN+rVV10 without spin, then relaxed each glass's atoms and volume at 0 K. Springs kept the hot anions from pairing. So fast a quench leaves more disorder than a real glass has, and the composition may really crystallise or unmix.", "caution": "Some of these results are doubtful; see the notes after them.", "cell": "Number 6 of 6. One cell's values scatter about the glass's.", "atoms_in_the_cell": {"Al": 12, "B": 12, "O": 64, "Si": 10, "Zr": 4}, "structure": {"method": "A learned potential's quench, last relaxed in r²SCAN+rVV10 by our DFT code.", "cubic_cell_side_angstrom": 10.695, "positions_angstrom": {"Al": [[2.6, 0.15, 9.62], [9.24, 2.09, 2.33], [10.12, 0.92, 9.93], [3.82, 2.14, 7.42], [6.72, 9.82, 5.24], [3.33, 6.27, 5.33], [2.31, 3.59, 9.02], [1.48, 1.9, 1.25], [5.4, 4.36, 9.1], [5.12, 1.7, 10.16], [0.13, 6.5, 9.15], [0.86, 9.01, 8.47]], "B": [[9.97, 1.26, 5.26], [9.09, 4.79, 6.29], [5.74, 5.35, 3.52], [0.85, 2.48, 4.0], [1.99, 3.8, 5.9], [6.67, 1.1, 2.18], [3.66, 4.57, 3.2], [4.84, 2.69, 1.98], [2.76, 10.33, 6.69], [9.65, 2.61, 7.45], [5.57, 1.78, 5.5], [0.9, 4.41, 0.06]], "O": [[2.97, 7.62, 4.36], [3.97, 6.52, 6.91], [9.94, 2.08, 8.65], [6.55, 9.07, 3.71], [8.22, 9.71, 6.02], [6.71, 10.35, 8.32], [10.21, 1.95, 3.98], [2.17, 0.39, 0.79], [8.61, 6.37, 3.21], [2.49, 3.46, 7.16], [9.87, 8.28, 4.59], [9.23, 4.43, 4.99], [6.56, 5.33, 8.26], [1.32, 2.77, 5.25], [0.85, 4.87, 9.45], [2.71, 1.84, 8.93], [9.77, 8.29, 1.79], [2.35, 9.91, 7.95], [0.47, 6.51, 3.28], [7.38, 7.86, 8.21], [6.85, 9.26, 10.65], [1.49, 2.54, 2.85], [5.73, 0.08, 1.94], [5.11, 2.68, 8.66], [2.16, 9.73, 5.62], [10.39, 8.89, 7.21], [6.13, 2.35, 2.32], [1.89, 7.19, 1.14], [0.42, 5.09, 1.11], [10.42, 0.01, 5.22], [4.6, 8.47, 1.95], [4.26, 2.42, 0.81], [5.67, 5.79, 2.26], [8.88, 10.35, 9.98], [4.41, 0.13, 9.93], [4.18, 3.36, 3.0], [3.66, 0.62, 6.61], [9.41, 1.87, 6.31], [1.5, 7.22, 8.31], [5.99, 4.46, 0.04], [6.31, 0.87, 5.04], [2.62, 5.1, 2.56], [3.63, 4.84, 9.16], [4.44, 5.33, 4.16], [10.35, 1.63, 0.93], [0.72, 10.46, 9.63], [2.13, 5.0, 5.36], [7.99, 0.9, 2.35], [6.83, 1.33, 10.37], [1.61, 9.39, 2.95], [9.54, 3.99, 7.34], [4.03, 10.06, 3.88], [4.87, 8.44, 8.69], [9.06, 6.33, 9.17], [8.76, 3.75, 2.53], [6.8, 4.82, 4.14], [5.66, 8.96, 6.3], [2.73, 8.91, 10.23], [1.65, 3.27, 0.09], [4.93, 2.74, 6.02], [10.64, 8.08, 10.02], [7.41, 6.71, 0.57], [4.86, 6.82, 10.57], [8.52, 5.99, 6.62]], "Si": [[6.15, 8.9, 7.8], [9.82, 7.44, 3.24], [9.74, 9.34, 5.82], [5.25, 9.56, 2.93], [2.67, 9.18, 4.18], [8.38, 4.83, 3.65], [7.29, 10.62, 9.8], [7.82, 6.29, 8.07], [1.4, 6.02, 2.08], [5.98, 5.93, 0.68]], "Zr": [[3.5, 6.88, 8.7], [8.63, 8.09, 0.01], [4.74, 8.97, 0.08], [1.27, 9.1, 1.01]]}}, "density": {"method": "The volume that VASP's r²SCAN+rVV10 gave after the learned potential's quench.", "known_error": "It was 4% from the measured density (root mean square) in 45 oxide glasses and dense films.", "g_per_cm3": 2.88}, "thermal_conductivity": {"method": "Calculated by the harmonic theory of Allen and Feldman, in r²SCAN+rVV10 without spin, by our plane-wave PAW DFT code. That relaxed the cell's atoms again at its volume, to 0.003 eV/Å, and found its force constants by perturbation theory, at 500 eV and Γ. They were interpolated to 4×4×4 wavevectors, with the long-ranged forces of the Born charges. A mode's diffusivity sums its couplings to the others by the heat flux, and we gave that sum's delta function a Gaussian's standard deviation of 1.5 meV, which is four spacings of the lower half of the modes. The modes have Bose–Einstein statistics, and the structure is frozen at every temperature. Anharmonicity, the long free paths of sound waves, any electrons' heat and a film's interfaces are left out.", "known_error": "It usually reads low, and it failed its check on films. For about 55 bulk oxide glasses at room temperature, it gave a median 0.8 of the measured value, and 0.65 to 1.1 for eight in ten. About a quarter of those were measured as diffusivities, which we multiplied by our own heat capacities. For 19 oxide and nitride films the median was 0.8 too, but that range was 0.5 to 1.6, and it predicted the changes between one laboratory's films no better than assuming none. In–Zn and In–Ga–Zn oxides read 0.45 to 0.75, and no oxide of Hf or Zr could be checked. Other temperatures are nearly unchecked, and the cold values can be much lower still, as Si₃N₄'s was at 100 K.", "at_300_k_w_per_m_k": 0.904, "along_x_y_and_z_at_300_k_w_per_m_k": [0.851, 0.939, 0.924], "by_temperature_w_per_m_k": {"100 K": 0.436, "150 K": 0.613, "200 K": 0.742, "250 K": 0.835, "300 K": 0.904, "400 K": 0.997, "500 K": 1.05, "600 K": 1.09}}, "dielectric_response": {"method": "Perturbation theory in r²SCAN+rVV10 by our DFT code, on a shifted 2×2×2 mesh, with the ions' part from the harmonic modes at Γ. One soft mode can dominate that part in a cell.", "known_error": "These weren't themselves checked against measurements. In 356 oxide cells both constants were a median 2% above those of a method in VASP, whose static constant erred by about 25% against measured oxides. That one was 1.6 to 1.8 times too high for five of nine films with much La or Zr, and only 0.4 to 0.6 of the four highest measured constants, those of Nb₂O₅, SrTa₂O₆, LaLuO₃ and a bismuth borate.", "electronic_dielectric_constant": 2.68, "static_dielectric_constant": 6.64, "mean_born_charges_e": {"Al": 2.85, "B": 2.29, "O": -1.76, "Si": 3.32, "Zr": 4.41}}, "notes_on_the_results": {"caution": ["In this cell, as last relaxed in r²SCAN+rVV10 by our DFT code, boron has only two neighbours within 2 Å at 1 of 12 sites. The learned potential's fast quench often leaves such atoms, which a real glass needn't have. In r²SCAN+rVV10, cells with them typically have a harmonic mode at 1,800 to 2,100 cm⁻¹, which cells without them lack."]}, "run_times": ["r²SCAN+rVV10 relaxation, perturbation theory with a field and Allen–Feldman sums in our DFT code (102 atoms): 502 s on 16 vCPUs (AMD EPYC)."]}